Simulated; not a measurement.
{"formula": "Sn3Ir2Se3", "space_group": "R-3", "property": "band gap under pressure", "method": {"name": "r²SCAN, from cells of slightly less and more volume with the shape and atoms relaxed, at 0 K", "program": "dft", "known_error": "In our tests of r²SCAN on nine mostly stiff crystals without moments, the gap's dE/d ln V was on average 1.0 eV from the measured one and its dE/dP 7 meV per GPa, though a soft crystal's error per GPa can be many times that."}, "notes": ["The slopes leave out spin–orbit coupling, which can change them."], "values": {"gap_slope_with_pressure_meV_per_GPa": 22.1, "gap_slope_with_log_volume_eV": -2.3, "least_direct_gap_slope_with_log_volume_eV": -2.3, "hydrostatic_bulk_modulus_GPa": 104}, "structure": {"cell": {"a": 12.75, "c": 15.641}, "sites": [["Sn", "18f", 0.0103, 0.1716, 0.3395], ["Sn", "18f", 0.0608, 0.6049, 0.6068], ["Ir", "6c", 0, 0, 0.2463], ["Ir", "18f", 0.0004, 0.5002, 0.7549], ["Se", "18f", 0.0173, 0.1813, 0.8344], ["Se", "18f", 0.0523, 0.601, 0.1005]], "relaxed_in": "r²SCAN", "starting_structure": "a calculated one from the Materials Project"}, "ground_state": {"method": "r²SCAN", "program": "dft", "energy_above_hull_meV_per_atom": 0, "band_gap_eV": 0.73, "band_gap_with_spin_orbit_eV": 0.75, "magnetic_order": "none"}, "notes_on_the_results": {"notes": ["With 2% less and more volume (steps of 0.02 in ln V), and the shape and atoms relaxed, the pressure changes by +2.19 and −1.98 GPa, which is a bulk modulus of 104 GPa. Each 1% of volume changes a by 0.35% and c by 0.30%.", "The r²SCAN gap changes by +48 meV when squeezed and by −44 meV when stretched, so dE/d ln V is −2.30 eV and dE/dP is 22.1 meV per GPa.", "The gap stays direct, so the least direct gap has nearly the same slope.", "The remaining notes are on the crystal's structure and ground state.", "At its size, the gap in r²SCAN is typically 20 to 40% too narrow, by our tests, and can be under half the real one."]}, "run_times": {"this_property": ["r²SCAN relaxation in a fixed cell, 5 runs (32 atoms, 54 k-points): from 16 s (1 step) to 42 s (4 steps) on 16 vCPUs (AMD EPYC), summing to 2.8 min.", "r²SCAN single point with band energies, 3 runs (32 atoms, 32 k-points, bands at 8 k-points): 13 to 15 s each on 16 vCPUs (AMD EPYC), summing to 43 s.", "Together these used 56 vCPU-minutes."]}}